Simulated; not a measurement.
{"series": "A free film of a compound in the phase polar orthorhombic (Pca2₁) with (100) faces, 6 layers of cations thick, at its crystal's own lattice, with 1 × (HF taken up) on each face of the cell", "what_changes": "the compound", "about": "These values are gathered from the members' own records, and the series may have further members that aren't given here. A pair of members is compared in the methods that have both. The methods disagree on it if two put it in opposite orders, each by more than any stated margin, and it's otherwise too close to tell if one is within that margin. Signs are counted likewise. A percentage is null where the mean size is within the margin. Agreement between methods doesn't show that they're right.", "quantities": [{"quantity": "the mean surface energy of its two faces, against free HF at 0 K, in J/m²", "methods_and_checks": ["Single points, in VASP unless another code is named, on r²SCAN+rVV10 structures that the learned potential PET-MAD searched, at 0 K with static nuclei. One-shot HSE06 is HSE06's energy and levels on r²SCAN+rVV10's orbitals, without self-consistency. It hasn't been checked against measurements. A search with twice the effort, from another seed, found a lower form, by over 0.02 J/m², in 3 of 34 films with an ending or moved ions that keep their phase. The largest gain was 0.09 J/m², or 8% of their mean surface energy. The records give the forms so found, but a film with no such start may have missed as much."], "members": [{"member": "HfO2", "note": "The bare film that its change counts from is only metastable, 0.06 J/m² over one that has left the phase, in r²SCAN+rVV10.", "r²SCAN+rVV10": 0.306, "r²SCAN": 0.124, "PBEsol": 0.12, "LDA": 0.096, "one-shot HSE06": 0.122, "HSE06": 0.118}, {"member": "ZrO2", "note": "The bare film that its change counts from is only metastable, 0.03 J/m² over one that has left the phase, in r²SCAN+rVV10.", "r²SCAN+rVV10": 0.221, "r²SCAN": 0.054, "PBEsol": 0.06, "LDA": 0.046, "one-shot HSE06": 0.056, "HSE06": 0.054}, {"member": "Hf0.5Zr0.5O2", "note": "The bare film that its change counts from is only metastable, 0.04 J/m² over one that has left the phase, in r²SCAN+rVV10.", "r²SCAN+rVV10": 0.262, "r²SCAN": 0.088, "PBEsol": 0.089, "LDA": 0.071, "one-shot HSE06": 0.087, "HSE06": 0.084}], "agreement": {"margin": 0.02, "all methods": {"on_each_member's_sign": {"agree": 3, "disagree": 0}, "on_each_pair's_order": {"agree": 3, "disagree": 0}}, "r²SCAN against r²SCAN+rVV10": {"on_each_member's_sign": {"agree": 3, "disagree": 0}, "on_each_pair's_order": {"agree": 3, "disagree": 0}, "mean_difference": -0.174, "mean_absolute_difference_as_percent_of_the_mean_size": 66.3, "mean_absolute_difference_in_changes_between_members_as_percent_of_their_mean_size": 17.6}, "PBEsol against r²SCAN+rVV10": {"on_each_member's_sign": {"agree": 3, "disagree": 0}, "on_each_pair's_order": {"agree": 3, "disagree": 0}, "mean_difference": -0.173, "mean_absolute_difference_as_percent_of_the_mean_size": 65.9, "mean_absolute_difference_in_changes_between_members_as_percent_of_their_mean_size": 29.4}, "LDA against r²SCAN+rVV10": {"on_each_member's_sign": {"agree": 3, "disagree": 0}, "on_each_pair's_order": {"agree": 3, "disagree": 0}, "mean_difference": -0.192, "mean_absolute_difference_as_percent_of_the_mean_size": 73.0, "mean_absolute_difference_in_changes_between_members_as_percent_of_their_mean_size": 41.2}, "one-shot HSE06 against r²SCAN+rVV10": {"on_each_member's_sign": {"agree": 3, "disagree": 0}, "on_each_pair's_order": {"agree": 3, "disagree": 0}, "mean_difference": -0.175, "mean_absolute_difference_as_percent_of_the_mean_size": 66.4, "mean_absolute_difference_in_changes_between_members_as_percent_of_their_mean_size": 22.4}, "HSE06 against r²SCAN+rVV10": {"on_each_member's_sign": {"agree": 3, "disagree": 0}, "on_each_pair's_order": {"agree": 3, "disagree": 0}, "mean_difference": -0.178, "mean_absolute_difference_as_percent_of_the_mean_size": 67.6, "mean_absolute_difference_in_changes_between_members_as_percent_of_their_mean_size": 24.7}}}, {"quantity": "the film's energy over the compound's usual crystal, against free HF at 0 K, in meV per cation", "methods_and_checks": ["Single points, in VASP unless another code is named, on r²SCAN+rVV10 structures that the learned potential PET-MAD searched, at 0 K with static nuclei. One-shot HSE06 is HSE06's energy and levels on r²SCAN+rVV10's orbitals, without self-consistency. It hasn't been checked against measurements. A search with twice the effort, from another seed, found a lower form, by over 0.02 J/m², in 3 of 34 films with an ending or moved ions that keep their phase. The largest gain was 0.09 J/m², or 8% of their mean surface energy. The records give the forms so found, but a film with no such start may have missed as much."], "members": [{"member": "HfO2", "note": "The bare film that its change counts from is only metastable, 0.06 J/m² over one that has left the phase, in r²SCAN+rVV10.", "r²SCAN+rVV10": 125.2, "r²SCAN": 94.3, "PBEsol": 91.6, "LDA": 73.9, "one-shot HSE06": 104.0, "HSE06": 103.6}, {"member": "ZrO2", "note": "The bare film that its change counts from is only metastable, 0.03 J/m² over one that has left the phase, in r²SCAN+rVV10.", "r²SCAN+rVV10": 93.8, "r²SCAN": 64.4, "PBEsol": 68.2, "LDA": 52.3, "one-shot HSE06": 77.3, "HSE06": 77.0}, {"member": "Hf0.5Zr0.5O2", "note": "The bare film that its change counts from is only metastable, 0.04 J/m² over one that has left the phase, in r²SCAN+rVV10.", "r²SCAN+rVV10": 108.1, "r²SCAN": 77.9, "PBEsol": 78.8, "LDA": 62.0, "one-shot HSE06": 89.1, "HSE06": 88.7}], "agreement": {"margin": 3.0, "all methods": {"on_each_member's_sign": {"agree": 3, "disagree": 0}, "on_each_pair's_order": {"agree": 3, "disagree": 0}}, "r²SCAN against r²SCAN+rVV10": {"on_each_member's_sign": {"agree": 3, "disagree": 0}, "on_each_pair's_order": {"agree": 3, "disagree": 0}, "mean_difference": -30.2, "mean_absolute_difference_as_percent_of_the_mean_size": 27.7, "mean_absolute_difference_in_changes_between_members_as_percent_of_their_mean_size": 4.8}, "PBEsol against r²SCAN+rVV10": {"on_each_member's_sign": {"agree": 3, "disagree": 0}, "on_each_pair's_order": {"agree": 3, "disagree": 0}, "mean_difference": -29.5, "mean_absolute_difference_as_percent_of_the_mean_size": 27.1, "mean_absolute_difference_in_changes_between_members_as_percent_of_their_mean_size": 25.5}, "LDA against r²SCAN+rVV10": {"on_each_member's_sign": {"agree": 3, "disagree": 0}, "on_each_pair's_order": {"agree": 3, "disagree": 0}, "mean_difference": -46.3, "mean_absolute_difference_as_percent_of_the_mean_size": 42.5, "mean_absolute_difference_in_changes_between_members_as_percent_of_their_mean_size": 31.2}, "one-shot HSE06 against r²SCAN+rVV10": {"on_each_member's_sign": {"agree": 3, "disagree": 0}, "on_each_pair's_order": {"agree": 3, "disagree": 0}, "mean_difference": -18.9, "mean_absolute_difference_as_percent_of_the_mean_size": 17.3, "mean_absolute_difference_in_changes_between_members_as_percent_of_their_mean_size": 15.0}, "HSE06 against r²SCAN+rVV10": {"on_each_member's_sign": {"agree": 3, "disagree": 0}, "on_each_pair's_order": {"agree": 3, "disagree": 0}, "mean_difference": -19.3, "mean_absolute_difference_as_percent_of_the_mean_size": 17.7, "mean_absolute_difference_in_changes_between_members_as_percent_of_their_mean_size": 15.3}}}, {"quantity": "the film's gap, in eV", "methods_and_checks": ["Single points, in VASP unless another code is named, on r²SCAN+rVV10 structures that the learned potential PET-MAD searched, at 0 K with static nuclei. One-shot HSE06 is HSE06's energy and levels on r²SCAN+rVV10's orbitals, without self-consistency. The crystals' ionisation energies in HSE06, one-shot or self-consistent, against 9 from photoemission on oxides and GaN: 7% off on average (our mark is 10%), and 3 are too large in size; the changes between them are 71% off (mark 50%), and 24 of 27 go the right way. This missed our marks. A search with twice the effort, from another seed, found a lower form, by over 0.02 J/m², in 3 of 34 films with an ending or moved ions that keep their phase. The largest gain was 0.09 J/m², or 8% of their mean surface energy. The records give the forms so found, but a film with no such start may have missed as much. With hydrogen on the faces, the levels depend on which of several nearly tied arrangements is lowest. In 33 of our first 94 watered films with several forms, those within 0.1 eV of each other differed by over 0.5 eV in the vacuum's step, and by up to 1.9 eV, or 30% of an ionisation energy. One-shot gaps are wider than self-consistent ones by 10% in TiO2, 32% in CeO2, and within 5% of them in our other compounds that had both."], "members": [{"member": "HfO2", "note": "The bare film that its change counts from is only metastable, 0.06 J/m² over one that has left the phase, in r²SCAN+rVV10.", "r²SCAN+rVV10": 4.94, "one-shot HSE06": 6.23, "HSE06": 6.12}, {"member": "ZrO2", "note": "The bare film that its change counts from is only metastable, 0.03 J/m² over one that has left the phase, in r²SCAN+rVV10.", "r²SCAN+rVV10": 4.47, "one-shot HSE06": 5.72, "HSE06": 5.61}, {"member": "Hf0.5Zr0.5O2", "note": "The bare film that its change counts from is only metastable, 0.04 J/m² over one that has left the phase, in r²SCAN+rVV10.", "r²SCAN+rVV10": 4.44, "one-shot HSE06": 5.7, "HSE06": 5.59}], "agreement": {"margin": 0.05, "all methods": {"on_each_member's_sign": {"agree": 3, "disagree": 0}, "on_each_pair's_order": {"agree": 2, "disagree": 0, "too_close_to_tell": 1}}, "one-shot HSE06 against r²SCAN+rVV10": {"on_each_member's_sign": {"agree": 3, "disagree": 0}, "on_each_pair's_order": {"agree": 2, "disagree": 0, "too_close_to_tell": 1}, "mean_difference": 1.27, "mean_absolute_difference_as_percent_of_the_mean_size": 27.4, "mean_absolute_difference_in_changes_between_members_as_percent_of_their_mean_size": 8.0}, "HSE06 against r²SCAN+rVV10": {"on_each_member's_sign": {"agree": 3, "disagree": 0}, "on_each_pair's_order": {"agree": 2, "disagree": 0, "too_close_to_tell": 1}, "mean_difference": 1.16, "mean_absolute_difference_as_percent_of_the_mean_size": 25.1, "mean_absolute_difference_in_changes_between_members_as_percent_of_their_mean_size": 8.0}}}, {"quantity": "the crystal's ionisation energy through the film's faces, as their mean, in eV", "methods_and_checks": ["Single points, in VASP unless another code is named, on r²SCAN+rVV10 structures that the learned potential PET-MAD searched, at 0 K with static nuclei. One-shot HSE06 is HSE06's energy and levels on r²SCAN+rVV10's orbitals, without self-consistency. The crystals' ionisation energies in HSE06, one-shot or self-consistent, against 9 from photoemission on oxides and GaN: 7% off on average (our mark is 10%), and 3 are too large in size; the changes between them are 71% off (mark 50%), and 24 of 27 go the right way. This missed our marks. A search with twice the effort, from another seed, found a lower form, by over 0.02 J/m², in 3 of 34 films with an ending or moved ions that keep their phase. The largest gain was 0.09 J/m², or 8% of their mean surface energy. The records give the forms so found, but a film with no such start may have missed as much. With hydrogen on the faces, the levels depend on which of several nearly tied arrangements is lowest. In 33 of our first 94 watered films with several forms, those within 0.1 eV of each other differed by over 0.5 eV in the vacuum's step, and by up to 1.9 eV, or 30% of an ionisation energy. One-shot gaps are wider than self-consistent ones by 10% in TiO2, 32% in CeO2, and within 5% of them in our other compounds that had both."], "members": [{"member": "HfO2", "note": "The bare film that its change counts from is only metastable, 0.06 J/m² over one that has left the phase, in r²SCAN+rVV10.", "r²SCAN+rVV10": 8.08, "one-shot HSE06": 8.83, "HSE06": 8.85}, {"member": "ZrO2", "note": "The bare film that its change counts from is only metastable, 0.03 J/m² over one that has left the phase, in r²SCAN+rVV10.", "r²SCAN+rVV10": 7.99, "one-shot HSE06": 8.74, "HSE06": 8.78}, {"member": "Hf0.5Zr0.5O2", "note": "The bare film that its change counts from is only metastable, 0.04 J/m² over one that has left the phase, in r²SCAN+rVV10.", "r²SCAN+rVV10": 8.02, "one-shot HSE06": 8.77, "HSE06": 8.79}], "agreement": {"margin": 0.05, "all methods": {"on_each_member's_sign": {"agree": 3, "disagree": 0}, "on_each_pair's_order": {"agree": 2, "disagree": 0, "too_close_to_tell": 1}}, "one-shot HSE06 against r²SCAN+rVV10": {"on_each_member's_sign": {"agree": 3, "disagree": 0}, "on_each_pair's_order": {"agree": 2, "disagree": 0, "too_close_to_tell": 1}, "mean_difference": 0.75, "mean_absolute_difference_as_percent_of_the_mean_size": 9.3, "mean_absolute_difference_in_changes_between_members_as_percent_of_their_mean_size": 0.0}, "HSE06 against r²SCAN+rVV10": {"on_each_member's_sign": {"agree": 3, "disagree": 0}, "on_each_pair's_order": {"agree": 2, "disagree": 0, "too_close_to_tell": 1}, "mean_difference": 0.777, "mean_absolute_difference_as_percent_of_the_mean_size": 9.7, "mean_absolute_difference_in_changes_between_members_as_percent_of_their_mean_size": 22.2}}}, {"quantity": "the energy of the change from the bare film, against free HF at 0 K, in eV for each (HF taken up)", "methods_and_checks": ["Single points, in VASP unless another code is named, on r²SCAN+rVV10 structures that the learned potential PET-MAD searched, at 0 K with static nuclei. One-shot HSE06 is HSE06's energy and levels on r²SCAN+rVV10's orbitals, without self-consistency. It hasn't been checked against measurements. A search with twice the effort, from another seed, found a lower form, by over 0.02 J/m², in 3 of 34 films with an ending or moved ions that keep their phase. The largest gain was 0.09 J/m², or 8% of their mean surface energy. The records give the forms so found, but a film with no such start may have missed as much."], "members": [{"member": "HfO2", "note": "The bare film that its change counts from is only metastable, 0.06 J/m² over one that has left the phase, in r²SCAN+rVV10.", "r²SCAN+rVV10": -2.65, "r²SCAN": -2.488, "PBEsol": -2.386, "LDA": -2.863, "one-shot HSE06": -2.222, "HSE06": -2.217}, {"member": "ZrO2", "note": "The bare film that its change counts from is only metastable, 0.03 J/m² over one that has left the phase, in r²SCAN+rVV10.", "r²SCAN+rVV10": -2.482, "r²SCAN": -2.331, "PBEsol": -2.244, "LDA": -2.717, "one-shot HSE06": -2.115, "HSE06": -2.12}, {"member": "Hf0.5Zr0.5O2", "note": "The bare film that its change counts from is only metastable, 0.04 J/m² over one that has left the phase, in r²SCAN+rVV10.", "r²SCAN+rVV10": -2.566, "r²SCAN": -2.41, "PBEsol": -2.316, "LDA": -2.788, "one-shot HSE06": -2.172, "HSE06": -2.173}], "agreement": {"margin": 0.03, "all methods": {"on_each_member's_sign": {"agree": 3, "disagree": 0}, "on_each_pair's_order": {"agree": 3, "disagree": 0}}, "r²SCAN against r²SCAN+rVV10": {"on_each_member's_sign": {"agree": 3, "disagree": 0}, "on_each_pair's_order": {"agree": 3, "disagree": 0}, "mean_difference": 0.156, "mean_absolute_difference_as_percent_of_the_mean_size": 6.1, "mean_absolute_difference_in_changes_between_members_as_percent_of_their_mean_size": 6.5}, "PBEsol against r²SCAN+rVV10": {"on_each_member's_sign": {"agree": 3, "disagree": 0}, "on_each_pair's_order": {"agree": 3, "disagree": 0}, "mean_difference": 0.251, "mean_absolute_difference_as_percent_of_the_mean_size": 9.8, "mean_absolute_difference_in_changes_between_members_as_percent_of_their_mean_size": 15.5}, "LDA against r²SCAN+rVV10": {"on_each_member's_sign": {"agree": 3, "disagree": 0}, "on_each_pair's_order": {"agree": 3, "disagree": 0}, "mean_difference": -0.223, "mean_absolute_difference_as_percent_of_the_mean_size": 8.7, "mean_absolute_difference_in_changes_between_members_as_percent_of_their_mean_size": 13.1}, "one-shot HSE06 against r²SCAN+rVV10": {"on_each_member's_sign": {"agree": 3, "disagree": 0}, "on_each_pair's_order": {"agree": 3, "disagree": 0}, "mean_difference": 0.396, "mean_absolute_difference_as_percent_of_the_mean_size": 15.4, "mean_absolute_difference_in_changes_between_members_as_percent_of_their_mean_size": 36.3}, "HSE06 against r²SCAN+rVV10": {"on_each_member's_sign": {"agree": 3, "disagree": 0}, "on_each_pair's_order": {"agree": 3, "disagree": 0}, "mean_difference": 0.396, "mean_absolute_difference_as_percent_of_the_mean_size": 15.4, "mean_absolute_difference_in_changes_between_members_as_percent_of_their_mean_size": 42.3}}}, {"quantity": "the mean surface stress, in N/m", "methods_and_checks": ["Single points, in VASP unless another code is named, on r²SCAN+rVV10 structures that the learned potential PET-MAD searched, at 0 K with static nuclei. One-shot HSE06 is HSE06's energy and levels on r²SCAN+rVV10's orbitals, without self-consistency. It hasn't been checked against measurements. A search with twice the effort, from another seed, found a lower form, by over 0.02 J/m², in 3 of 34 films with an ending or moved ions that keep their phase. The largest gain was 0.09 J/m², or 8% of their mean surface energy. The records give the forms so found, but a film with no such start may have missed as much."], "members": [{"member": "HfO2", "note": "The bare film that its change counts from is only metastable, 0.06 J/m² over one that has left the phase, in r²SCAN+rVV10.", "r²SCAN+rVV10": 0.15}, {"member": "ZrO2", "note": "The bare film that its change counts from is only metastable, 0.03 J/m² over one that has left the phase, in r²SCAN+rVV10.", "r²SCAN+rVV10": 0.01}, {"member": "Hf0.5Zr0.5O2", "note": "The bare film that its change counts from is only metastable, 0.04 J/m² over one that has left the phase, in r²SCAN+rVV10.", "r²SCAN+rVV10": 0.06}]}, {"quantity": "the polar shift in the film's middle, as a percentage of the crystal's", "methods_and_checks": ["Single points, in VASP unless another code is named, on r²SCAN+rVV10 structures that the learned potential PET-MAD searched, at 0 K with static nuclei. One-shot HSE06 is HSE06's energy and levels on r²SCAN+rVV10's orbitals, without self-consistency. It hasn't been checked against measurements. A search with twice the effort, from another seed, found a lower form, by over 0.02 J/m², in 3 of 34 films with an ending or moved ions that keep their phase. The largest gain was 0.09 J/m², or 8% of their mean surface energy. The records give the forms so found, but a film with no such start may have missed as much. With hydrogen on the faces, the levels depend on which of several nearly tied arrangements is lowest. In 33 of our first 94 watered films with several forms, those within 0.1 eV of each other differed by over 0.5 eV in the vacuum's step, and by up to 1.9 eV, or 30% of an ionisation energy."], "members": [{"member": "HfO2", "note": "The bare film that its change counts from is only metastable, 0.06 J/m² over one that has left the phase, in r²SCAN+rVV10.", "r²SCAN+rVV10": 97.0}, {"member": "ZrO2", "note": "The bare film that its change counts from is only metastable, 0.03 J/m² over one that has left the phase, in r²SCAN+rVV10.", "r²SCAN+rVV10": 96.0}, {"member": "Hf0.5Zr0.5O2", "note": "The bare film that its change counts from is only metastable, 0.04 J/m² over one that has left the phase, in r²SCAN+rVV10.", "r²SCAN+rVV10": 97.0}]}]}